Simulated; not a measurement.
{"formula": "Ni12GeB5", "space_group": "Immm", "property": "electric field gradients and quadrupole couplings", "method": {"name": "r²SCAN", "program": "our DFT code", "known_error": "In our tests on 74 crystals, 83 quadrupole couplings of various elements lay typically 10% from the measured ones, and within 25% four times in five, though small ones can be far off."}, "notes": ["The gradients are for atoms at rest. Vzz is the tensor's principal value of largest size. A coupling is the size of eQVzz/h, for the isotope's tabulated quadrupole moment Q (Stone, IAEA, INDC(NDS)-0833, 2021). A site's number counts its element's sites in the structure's order."], "caution": "Some of these results are doubtful; see the notes after them.", "structure": {"cell": {"a": 6.628, "b": 6.667, "c": 7.478}, "sites": [["Ni", "8l", 0, 0.1855, 0.2724], ["Ni", "8m", 0.3138, 0, 0.1744], ["Ni", "8n", 0.2158, 0.3175, 0], ["Ge", "2a", 0, 0, 0], ["B", "2c", 0.5, 0.5, 0], ["B", "4h", 0, 0.3459, 0.5], ["B", "4j", 0.5, 0, 0.3809]], "relaxed_in": "r²SCAN", "starting_structure": "a calculated one from the Alexandria database"}, "values": {"sites": {"Ni1": {"Vzz_1e21_V_per_m2": 3.76, "asymmetry": 0.87, "isotope": "61Ni", "quadrupole_coupling_size_MHz": 14.7, "highest_NQR_line_MHz": 8.24}, "Ni2": {"Vzz_1e21_V_per_m2": -3.96, "asymmetry": 0.59, "isotope": "61Ni", "quadrupole_coupling_size_MHz": 15.5, "highest_NQR_line_MHz": 8.2}, "Ni3": {"Vzz_1e21_V_per_m2": -3.62, "asymmetry": 0.88, "isotope": "61Ni", "quadrupole_coupling_size_MHz": 14.2, "highest_NQR_line_MHz": 7.95}, "Ge": {"Vzz_1e21_V_per_m2": -4.73, "asymmetry": 0.77, "isotope": "73Ge", "quadrupole_coupling_size_MHz": 22.4, "highest_NQR_line_MHz": 3.55}, "B1": {"Vzz_1e21_V_per_m2": -0.8, "asymmetry": 0.42, "Vzz_axis": "along c", "isotope": "11B", "quadrupole_coupling_size_MHz": 0.789, "highest_NQR_line_MHz": 0.406}, "B2": {"Vzz_1e21_V_per_m2": 0.87, "asymmetry": 0.75, "Vzz_axis": "along b (towards a neighbouring B)", "isotope": "11B", "quadrupole_coupling_size_MHz": 0.854, "highest_NQR_line_MHz": 0.465}, "B3": {"Vzz_1e21_V_per_m2": 0.59, "asymmetry": 0.02, "Vzz_axis": "along b", "isotope": "11B", "quadrupole_coupling_size_MHz": 0.58, "highest_NQR_line_MHz": 0.29}}}, "ground_state": {"method": "r²SCAN", "program": "our DFT code", "energy_above_hull_meV_per_atom": 35, "magnetic_order": "none"}, "notes_on_the_results": {"notes": ["By Löwdin's projections, B1's p orbital along the axis of Vzz holds 1.00 electrons, and the two across it 0.87 each on average; B2's p orbital along the axis of Vzz holds 0.80 electrons, and the two across it 1.00 each on average; B3's p orbital along the axis of Vzz holds 0.94 electrons, and the two across it 0.96 each on average. These counts move charge from anions to cations, so they compare only between sites with like neighbours, and to about 0.03 electron. In our tests such counts followed large changes of a gradient, but not always those of about 10%.", "The gradient at Ni1, Ni2 and Ni3 is less sure than the known error says. In our repeats of gradients over 0.3 × 10²¹ V/m² that passed our other checks, our DFT code's and VASP's sizes differed by over a quarter at 17 of 48 sites of Ni and 12 of 44 of Ir, against 4% of all others.", "At Ni1, Ni2, Ni3 and Ge, a coarser mesh of k-points may change the gradient by up to a quarter, or by 0.04 × 10²¹ V/m² where it is small.", "Where the asymmetry is near 1, Vzz's sign and axis say little."]}, "run_times": {"this_property": ["Our DFT code, r²SCAN single point with electric field gradients, 2 runs (18 atoms): 19 s (8×8×8 k-mesh) and 32 s (11×11×11 k-mesh) on 16 vCPUs.", "Our DFT code, r²SCAN single point (18 atoms, 8×8×8 k-mesh): 30 s on 16 vCPUs (Intel Xeon).", "Together these used 22 vCPU-minutes."]}}